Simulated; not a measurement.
{"formula": "CsGdHgS3", "space_group": "Cmcm", "property": "orbital make-up of the electronic states", "method": {"name": "r²SCAN+rVV10, with Löwdin's projections of the states", "program": "our DFT code", "known_error": "In our tests on 61 crystals, our DFT code and VASP agreed within 0.05 eV on a centre and 1 point on a share nine times in ten, but another choice of orbitals often changes a share by 10 to 60% of itself, and typically moves a centre by 0.1 eV, or by 0.3 for an early metal's d and 0.7 for a metal's p."}, "notes": ["Our DFT code projects the states on free atoms' orbitals, made orthogonal by Löwdin's method, and our own script averages over energy, so counts and shares are approximate.", "A shell's centre is the mean energy of the middle 80% of its filled states, over all its element's atoms, and its marks are the means around their 10% and 90% points. Its count includes its share of the bonds, so a formally empty shell has one too.", "r²SCAN puts Gd's filled 4f states about 3 eV too high, and its empty ones too low.", "Energies are from the valence-band top, and states are counted down to −12 eV, or −17 for Cs 5p, Gd 5d, Hg 5d and S 3p. A shell may have gaps between its marks, so its centre is a mean and needn't be a level. Weight in a distant band can pull a mark far out, and the centre too.", "The shares of the highest filled and the lowest empty state are means over any states that are degenerate with them. Those within 0.3 eV can differ, since a flatter band nearby can outweigh that state.", "The empty d shell of Cs isn't projected on, so the other atoms' shares take in part of that weight.", "The d shell of Gd is wide enough to take in part of the neighbours' states, so its weight in the filled states can be too high.", "These states are calculated without spin–orbit coupling, which would split Cs 5p, Gd 4f and Hg 5d.", "The remaining notes are on the crystal's structure and ground state.", "The gap in r²SCAN+rVV10 is typically 20 to 30% too narrow, by our tests.", "r²SCAN+rVV10 can choose the wrong magnetic order, or give one to a crystal that really has none."], "caution": "Some of these results are doubtful; see the notes after them.", "values": {"filled_shells": {"Cs 5p": {"electrons_per_atom": 6.0, "centre_eV": -7.67, "lower_mark_eV": -8.0, "upper_mark_eV": -7.2}, "Gd 5d": {"electrons_per_atom": 1.8, "centre_eV": null, "lower_mark_eV": null, "upper_mark_eV": -1.1}, "Gd 4f": {"electrons_per_atom": 7.1, "centre_eV": -4.04, "lower_mark_eV": -4.1, "upper_mark_eV": -4.0}, "Hg 5d": {"electrons_per_atom": 9.9, "centre_eV": -6.42, "lower_mark_eV": -6.8, "upper_mark_eV": -5.1}, "S 3p": {"electrons_per_atom": 4.9, "centre_eV": -1.59, "lower_mark_eV": -4.1, "upper_mark_eV": -0.4}}, "shares_within_0.3_eV_of_the_valence_band_top_percent": {"S 3p": 89, "Hg 5d": 4, "Gd 4f": 2, "Gd 5d": 1, "the rest": 3}, "shares_within_0.3_eV_of_the_conduction_band_bottom_percent": {"S 3p": 29, "Gd 5d": 3, "Gd 4f": 2, "Hg 5d": 1, "the rest": 66}, "shares_of_the_highest_filled_state_percent": {"S 3p": 91, "Hg 5d": 5, "Gd 4f": 3, "the rest": 1}, "shares_of_the_lowest_empty_state_percent": {"S 3p": 26, "Gd 5d": 3, "Hg 5d": 1, "the rest": 71}}, "structure": {"cell": {"a": 4.145, "b": 15.344, "c": 10.726}, "sites": [["Cs", "4c", 0, 0.2629, 0.25], ["Gd", "4a", 0, 0, 0], ["Hg", "4c", 0, 0.5533, 0.25], ["S", "4c", 0, 0.9454, 0.25], ["S", "8f", 0, 0.3799, 0.541]], "relaxed_in": "r²SCAN+rVV10", "starting_structure": "a calculated one, made by putting other elements into a structure from the Materials Project or the Crystallography Open Database and relaxing it with the learned potential PET-OMat"}, "ground_state": {"method": "r²SCAN+rVV10", "program": "our DFT code", "energy_above_hull_meV_per_atom": 1, "magnetic_order": "antiferromagnetic"}, "notes_on_the_results": {"notes": ["Part of Gd 5d lies far down, among the s bands, which pull its lower mark down to −11.7 eV, and can pull its centre too, which comes out at −3.31 eV, so neither is given as a value.", "The highest energy at which Cs 5p holds most of the states is −7.32 eV, and the next band begins 0.60 eV above that.", "The rest of the states lies in shells that aren't named, such as most elements' outer s, or in no orbital, as between the atoms. At the conduction-band bottom it is so large that the named shells are a poor description. Most metals' empty p shells aren't projected on, so their neighbours' counts and shares take in part of that weight."]}, "run_times": {"this_property": ["Our DFT code, r²SCAN+rVV10 single point with density of states (24 atoms, 36 k-points, 336-point k-mesh for the density of states, spin-polarised): 3.5 min on 16 vCPUs (Intel Xeon)."]}}